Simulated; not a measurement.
{"formula": "Gd2WO6", "space_group": "P2_12_12_1", "property": "a calculation that gave no result", "of": {"calculation": "a search for hops corrected by DFT", "settings": {"ion": "O", "by": "vacancy", "directions": 1}}, "method": {"name": "a search for hops corrected by DFT, for the crystal as relaxed in r²SCAN", "program": "UPET 0.3.1, and the DFT code"}, "notes": ["The remaining notes are on the crystal's structure and ground state.", "A real form can lie above another if it is made at high pressure or temperature. DFT can also misrank two forms, as r²SCAN puts rutile above anatase, and hcp Co above bcc.", "In a wide-gap oxide of Ti, V, Nb, Ta, Mo or W, the gap in r²SCAN is typically 0 to 15% below the measured edge of absorption, by our tests.", "r²SCAN can choose the wrong magnetic order, or give one to a crystal that really has none."], "caution": "The crystal's structure or ground state is in some doubt; see the notes after the results.", "structure": {"cell": {"a": 5.286, "b": 9.15, "c": 10.015}, "sites": [["Gd", "4a", 0.0218, 0.1037, 0.4648], ["Gd", "4a", 0.0342, 0.2194, 0.8711], ["W", "4a", 0.0405, 0.4954, 0.3482], ["O", "4a", 0.077, 0.8464, 0.0288], ["O", "4a", 0.1731, 0.9519, 0.2924], ["O", "4a", 0.1872, 0.6364, 0.8201], ["O", "4a", 0.1897, 0.6383, 0.2379], ["O", "4a", 0.226, 0.112, 0.0668], ["O", "4a", 0.2495, 0.5897, 0.492]], "relaxed_in": "r²SCAN", "starting_structure": "a calculated one from the Materials Project"}, "ground_state": {"method": "r²SCAN", "program": "dft", "energy_above_hull_meV_per_atom": 8, "magnetic_order": "antiferromagnetic", "kind_of_order_is_decided_in_this_method": false}, "notes_on_the_results": {"notes": ["No barrier is given for O by vacancies, since DFT didn't settle the saddle in 10 steps from the learned potential's structure. The search ran in the learned potential PET-OMat, in a supercell of 72 atoms that repeats every 10.6 Å, with the crystal's lattice held. The vacancy is made by removing O²⁻, against a uniform background charge. As the potential relaxes it in this supercell, without DFT, the vacancy is lowest at O4. It is 0.12 eV higher at O1, 0.18 eV higher at O3, 0.19 eV higher at O5 and 0.42 eV higher at O2. In r²SCAN, O1 is the lowest, and O4 is 0.05 eV higher, O5 is 0.21 eV higher, O3 is 0.32 eV higher, O2 is 0.46 eV higher and O6 is 0.60 eV higher. Energies are counted from the vacancy's lowest form, and the potential's values, in the same supercell, are in brackets. Those values and all of the potential's other figures below come from structures that the potential relaxed and DFT didn't. The potential's figures are counted from its own lowest form, which it puts 0.12 eV below the one that is lowest in r²SCAN. The vacancy's hop calculated in r²SCAN is one from O4 to O2, of 2.92 Å, with its saddle at 1.37 eV (1.30). DFT's steps broke off before they had settled the saddle at 1.37 eV, so that energy is only the last step's, and is no result. The potential's own energies, on structures that it relaxed and DFT didn't, give 1.30 eV in this supercell. Taken as they stand, DFT's give a path along b at 1.37 eV. That figure comes from a run that broke down, so it is no result. The path also needs 1 other kind of hop, with a lower saddle, which only the potential calculated. The potential's own figures are also in doubt, since the vacancy's forms shift against each other by 0.42 eV between supercells of 72 and 288 atoms. Within one search, any second potential only recalculates the energies, with no atom moved, and its figures aren't given here.", "The remaining notes are on the crystal's structure and ground state.", "The crystal lies 8 meV per atom above another structure of this formula, one built by analogy with a form of Sm₂WO₆, in space group P2/c.", "The magnetic order is undecided, since the lowest states are too close to rank with confidence."]}, "run_times": {"this_calculation": ["The learned potential PET-OMat, relaxations and nudged elastic bands for a vacancy's hops, then single points of the smaller cell in MACE-MPA-0 (71 atoms, at least 27 paths, minima and saddles relaxed again with 287 atoms): 2.2 h on 16 vCPUs (AMD EPYC).", "The learned potential PET-OMat, finite-difference Hessian to precondition DFT's steps, 7 runs (71 atoms): 41 to 53 s each on 4 vCPUs, summing to 5.2 min.", "r²SCAN single point, 7 runs (71 atoms, 1 k-point, spin-polarised, charged cell): 56 to 67 s each on 4 vCPUs (AMD EPYC), summing to 7.3 min.", "r²SCAN single point, 29 runs (71 atoms, 1 k-point, spin-polarised, charged cell): 40 to 74 s each on 4 vCPUs (AMD EPYC), summing to 27 min.", "Together these used 38 vCPU-hours."]}}